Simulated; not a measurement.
{"formula": "RuTa3S6", "space_group": "P6_322", "property": "optical response and colour of a metal", "method": {"name": "r²SCAN", "program": "dft", "known_error": "In our tests on 21 metals, its reflectance near 633 nm missed the measured one by 4 percentage points in the median, but by 19 to 28 in copper, TiN and AuAl₂, and in an earlier test by 38 in VN."}, "notes": ["The spectrum is that of independent particles, without local fields or spin–orbit coupling. The free electrons' damping isn't calculated, but taken as 0.1 eV. The transitions between bands are smeared by 0.1 eV, and their lifetimes, which would smooth peaks and dips, are left out.", "A reflectance is a flat surface's at normal incidence, and the colour is that of its mirror reflection in daylight. They and ε are means over polarisations. The film is free-standing and has that mean ε, and the sunlight is AM1.5G. The sphere is far smaller than the wavelength, and a value for a range is a mean over photon energy.", "The lowest plasmon is taken as the first energy at which ε₁ rises through zero with an ε₂ under 2, or under 5 if that zero is sharp. The strongest peak of energy loss can lie far higher. Over 8 eV ε₁ often grazes zero, so the plasmon can be many eV wide, and another zero could have counted. Its energy hasn't been tested against measurement."], "structure": {"cell": {"a": 5.753, "c": 11.958}, "sites": [["Ru", "2c", "1/3", "2/3", 0.25], ["Ta", "2a", 0, 0, 0], ["Ta", "4f", "1/3", "2/3", 0.5028], ["S", "12i", -0.0002, 0.3324, 0.6309]], "relaxed_in": "r²SCAN", "starting_structure": "a guess, made by putting other elements into another crystal's structure, and relaxing or resizing it with learned potentials"}, "values": {"unscreened_plasma_energy_of_free_electrons_eV": 1.89, "least_unscreened_plasma_energy_over_polarisations_eV": 1.44, "polarisation_of_plasmon_and_onset": "along c", "lowest_plasmon_eV": 22.51, "interband_onset_eV": null, "reflectance_percent": {"450 nm": 34, "550 nm": 35, "633 nm": 35, "650 nm": 36}, "permittivity_at_633_nm": {"ε1": 7.3, "ε2": 9.2}, "interband_ε2": {"0.5 eV": 11, "0.75 eV": 9.3, "1 eV": 16, "1.25 eV": 16, "1.5 eV": 14, "2 eV": 9.0, "3 eV": 8.7, "5 eV": 9.4}, "colour_CIELAB": {"L*": 66, "a*": 0, "b*": 1, "C*": 1}, "sunlight_absorbed_by_an_opaque_piece_percent": 60, "daylight_through_a_10_nm_film_percent": 41, "width_of_hyperbolic_range_eV": 0.0, "absorption_of_a_small_sphere_in_water_um2_per_um3": {"400 to 700 nm": 11, "700 to 1350 nm": 5.3}, "mean_interband_ε2_from_800_to_2500_nm": 13}, "ground_state": {"method": "r²SCAN", "program": "dft", "energy_above_hull_meV_per_atom": 9, "magnetic_order": "none"}, "notes_on_the_results": {"notes": ["The free electrons' plasma energy is 1.89 eV (1.4 across c and 2.6 along c). The plasmon is given for light polarised along c, where the crystal conducts best. That polarisation's ε₁ first rises through zero at 0.52 eV, but with an ε₂ of 16 that is too damped to count as a plasmon. The lowest zero that is sharp, or has little loss, is the plasmon at 22.51 eV.", "Up to 8 eV, the mean ε₂ of the transitions between bands has local peaks of 20 at 1.1 eV and 12 at 4.2 eV. For light polarised along c, the ε₂ of the transitions between bands is already over 1 at 0.3 eV, the lowest energy that is looked at, so no onset is given. A clear window, in which it stays under 1 just above the plasmon, is looked for only where the plasmon lies under 5 eV.", "At 633 nm, depending on the polarisation, it reflects 37% across c and 31% along c, a contrast of 6 points.", "The absorption of a small sphere of it in water has no strong, clear peak between 0.5 and 5 eV, but rises to 35 μm² per μm³ by 5 eV. The sphere's plasmon needs ε₁ near −3.5 and a small ε₂.", "From 7.75 eV to 8 eV, the highest that is looked at, ε₁ is negative for one polarisation and positive for another, and that is the widest of several such stretches. But to count as hyperbolic it has to be larger in size than ε₂ in both, and no such range is 0.05 eV wide. Within that stretch it comes nearest at 7.99 eV, where ε is −1.2 + 7.8i across c and 0.26 + 7.8i along c."]}, "run_times": {"this_property": ["r²SCAN single point with independent-particle optics (20 atoms, 256 k-points, 233 bands, k·p interpolation between the k-points): 3.8 min on 4 vCPUs (AMD EPYC)."]}}